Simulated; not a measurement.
{"property": "adsorption energy", "adsorbate": "SiMe3Cl", "adsorbate_name": "chlorotrimethylsilane", "adsorbate_formula": "C3H9ClSi", "surface": "bare Pt(111)", "series": ["Adsorption of trimethylsilyl compounds, Me3SiX, on bare Pt(111), changing the group X", "Adsorption of the methylchlorosilanes on bare Pt(111), changing the number of Cl", "Adsorption of SiMe3Cl on the close-packed faces of bare metals, changing the metal"], "definition": "The energy of the slab with one adsorbate, less those of the relaxed clean slab and the free adsorbate, so that a negative one means binding. It has no zero-point, thermal or spin–orbit term.", "method": "Plane-wave PAW DFT, with a dipole correction and Gaussian smearing of 0.2 eV, extrapolated to none. r²SCAN+rVV10 relaxed the slabs at a cutoff of 570 eV with a Γ-centred 3×3 mesh. rev-vdW-DF2 and vdW-DF2 each relaxed the lowest structure and its references again, with no search of its own (so a looser form may be lower in it) and with the slab scaled to its own lattice, at 510 eV (570 for vdW-DF2). The free adsorbate is in a box, at Γ with 0.01 eV of smearing, relaxed from a conformer that the learned potential OrbMol chose. The DFT code's cutoffs are the middle of a smooth edge, and its single points have its search for lower electronic states. The slab's runs have no spin.", "slab": "The slab was cut from the bulk crystal, with 4 atomic layers. The lowest 2 are held at the bulk's places. Its cell has 64 Pt, and one adsorbate on one side, which is 0.94 per nm².", "search": "The learned potential PET-MAD with D3 and another learned potential proposed poses from 240 starts and 48 further moves. DFT took a few steps in 10 trials, and went on to relax 5. The search was for the whole molecule, and didn't look for its reactions, whose products may lie much lower. Starts were put in contact, so a barrier may lie between the gas and a structure here.", "known_errors": "Against 16 measured energies of NH₃ and small organic molecules on Cu, Ag, Au and Pt, r²SCAN+rVV10 failed our check. It missed them by 0.22 eV on average (31% of their mean), always binding too strongly, and changes between like cases by 0.22 eV (42%). The other methods' errors in the energies were 11% in rev-vdW-DF2, 34% in vdW-DF2 and 55% in RPBE (4 cases). None of those adsorbates had Cl or Si. Against the RPA on its own structures, on Cu, Ru, Mo and TiN, r²SCAN+rVV10 bound molecules more strongly by 0.42 eV on average (44%, in 38 cases), and atoms and radicals by 0.45 eV (12%, in 17). rev-vdW-DF2 did so by 21% and 13%. In 70 random cases, two searches that were at least as thorough as this one differed by over 0.05 eV in five (by up to 1.2 eV, or about 50%), and in a sixth only one of them found a minimum with the molecule whole. So a lower structure is missed in a few per cent or more. In 25 cases, 1.3 to 2 times the area moved the energy by 0.02 eV on average (1%), and 0.19 at most. On ten metallic faces two more held layers moved CO's and O's energies by 0.06 eV on average (2%), and by 0.13 at most.", "notes": ["The energies here count from the unsheared slab, with the crystal's own stacking."], "adsorption_energy_eV": {"r²SCAN+rVV10": -0.8, "rev-vdW-DF2": -0.63, "vdW-DF2": -0.51}, "agreement": "The 3 functionals agree on the sign. They span 0.29 eV, or 36% of r²SCAN+rVV10's value.", "lower_product_from_another_start": {"about": "So in r²SCAN+rVV10 the whole adsorbate is at best metastable. The barrier to this wasn't calculated and may be high, and other products may lie lower.", "binding": "It is split into C3H9Si (bonded to the surface's Pt) and Cl (bonded to the surface's Pt). Within the adsorbate 1 Si–Cl bond opened.", "energy_from_the_same_zero_eV": {"r²SCAN+rVV10": -1.49, "rev-vdW-DF2": -1.15, "vdW-DF2": -0.73}}, "log10_of_the_desorption_rate_per_s": {"about": "Only an estimate, which takes the binding energy for the barrier. Its prefactor of 1e16 per second is assumed, and could be off by two or three powers of ten. Each 0.1 eV of error in the energy is about another, and r²SCAN+rVV10 mostly binds too strongly, so the true rate is probably higher, and may lie outside the range. A reaction may come first.", "150 °C": {"r²SCAN+rVV10": 6, "range_over_the_functionals": [6, 10]}, "300 °C": {"r²SCAN+rVV10": 9, "range_over_the_functionals": [9, 12]}}, "in_r²SCAN+rVV10": {"geometry": {"about": "A bond here is a distance within 0.4 Å of the sum of two covalent radii, or 0.3 Å with H.", "binding": "Its Cl is bonded to 1 Pt of the surface.", "bonds_to_the_surface": {"adsorbate Cl (which had bonds to 1 Si) to surface Pt": {"ang": [2.6], "bond_index_ICOBI": [0.16]}}, "height_of_its_lowest_Cl_over_the_outermost_Pt_ang": 2.64, "its_most_changed_bonds_free_and_adsorbed_ang": {"Si–Cl": [[2.081, 2.135]]}, "largest_move_in_the_slab_but_for_H_ang": {"Pt": 0.06}, "shortest_distance_to_its_periodic_images_ang": 6.22}, "parts_of_the_energy_eV": {"straining_the_slab": 0.03, "straining_the_adsorbate": 0.05, "between_its_periodic_images_without_the_slab": 0.0, "joining_the_two_in_those_shapes": -0.88}, "rVV10's_term_within_the_whole_eV": -0.5, "bader_charges_e": {"net_on_the_adsorbate's_atoms": 0.11, "at_its_closest_bonds_before_and_after": {"adsorbate Cl (which had bonds to 1 Si)": [-0.81, -0.7], "surface Pt": [-0.05, 0.03]}}, "dipole_of_the_free_adsorbate_debye": 2.26, "work_function_clean_and_covered_eV": [5.82, 4.62], "d_band_centre_of_the_clean_site_from_the_fermi_level_eV": {"Pt": -2.36}, "other_relaxed_structures": [{"binding": "Its H is near enough to the surface's Pt for a long or partial bond.", "closest_bonds": ["adsorbate H (which had bonds to 1 C) to surface Pt, 2.32 Å"], "energy_from_the_same_zero_eV": -0.62}], "structure": {"about": "In Å, from the slab's nearest atom, with z along the outward normal.", "cell_ang": [[11.102, 0.0, 0.0], [-5.551, 9.615, 0.0], [0.0, 0.0, 28.0]], "adsorbate": ["Si -0.13 -1.68 3.85", "C -0.10 0.13 3.46", "H 0.59 0.65 4.13", "H 0.24 0.30 2.43", "H -1.09 0.58 3.56", "C 1.46 -2.55 3.47", "H 2.26 -2.19 4.13", "H 1.37 -3.63 3.57", "H 1.78 -2.34 2.43", "C -0.72 -2.03 5.58", "H -0.81 -3.10 5.76", "H -0.02 -1.61 6.30", "H -1.70 -1.57 5.76", "Cl -1.65 -2.57 2.65"], "nearest_atoms_of_the_slab": ["Pt 0.00 0.00 0.00", "Pt 1.40 -2.43 0.00", "Pt -1.39 -2.42 0.07", "Pt 1.38 2.39 0.01", "Pt 4.16 -2.42 0.01", "Pt 2.77 -0.02 0.01", "Pt -1.40 2.39 0.01", "Pt 2.77 -4.83 0.01", "Pt -2.80 -4.85 0.00", "Pt -4.19 -2.43 0.00", "Pt 0.00 -4.84 0.00", "Pt -2.79 0.00 0.00"]}}, "as_the_other_functionals_relaxed_it": {"rev-vdW-DF2": {"lattice_longer_by_percent": 0.7, "bond_from_its_Cl_to_Pt_ang": 2.66}, "vdW-DF2": {"lattice_longer_by_percent": 4.9, "binding": "No atom of it is within bonding distance of the surface, and it has no ordinary hydrogen bond.", "distance_from_its_Cl_to_Pt_ang": 3.13}}, "orbital_levels_from_the_vacuum_eV": {"about": "An empty level within 1.2 eV of the vacuum is left out.", "r²SCAN+rVV10": {"free_adsorbate": {"highest_filled": -7.3}}}, "runs_below": "They are those on the slab with its adsorbate, and any that ran out of memory. The references' had like inputs, and are left out with their warnings. The first steps were stopped after six on purpose, which the DFT code can call a failure.", "run_times": ["relaxations with a learned potential, and not DFT (78 atoms): 28 s on one shared H100.", "search for poses with the learned potential PET-MAD-S 1.6.0 and D3 (78 atoms): 1,409 s on 16 vCPUs (AMD EPYC).", "r²SCAN+rVV10 first steps from several poses in the DFT code, 3 runs (78 atoms): 1,068 to 2,048 s each on 8 vCPUs (AMD EPYC).", "r²SCAN+rVV10 relaxation, 4 runs (78 atoms): 151 to 957 s each on 8 vCPUs (AMD EPYC).", "r²SCAN+rVV10 single point, 4 runs (78 atoms): 615 to 1,079 s each on 8 vCPUs (AMD EPYC, Intel Xeon).", "rev-vdW-DF2 relaxation, 2 runs (78 atoms): 510 to 1,310 s each on 8 vCPUs (AMD EPYC, Intel Xeon).", "rev-vdW-DF2 single point, 2 runs (78 atoms): 143 to 189 s each on 8 vCPUs (AMD EPYC).", "vdW-DF2 relaxation, 2 runs (78 atoms): 701 to 1,538 s each on 8 vCPUs (AMD EPYC).", "vdW-DF2 single point, 2 runs (78 atoms): 108 to 136 s each on 16 vCPUs (AMD EPYC)."]}